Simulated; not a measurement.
{"formula": "ZrOSCl6", "space_group": "P2_1/c", "property": "large polarons", "method": {"name": "r²SCAN+rVV10, by Fröhlich's model and Feynman's solution of it, from the band masses, the Born charges and the vibrations at Γ, with the response to a field in r²SCAN", "program": "dft", "known_error": "In our tests on six simple semiconductors and halides, the electrons' coupling lay within 20% of the value that follows from measurements in five (listed by Devreese, arXiv:cond-mat/0004497) and was half of it in CuCl (whose measured phonon we took from memory), and holes, edges of d or f bands and compounds of Pb, Bi or Po weren't tested."}, "notes": ["Masses are in electron masses, at the polar phonons' energy from each band edge, and α is the Fröhlich coupling. The model leaves out short-range forces, which can trap a carrier whatever its α.", "Here k is in the reciprocal vectors of the cell that is given.", "The remaining notes are on the crystal's structure and ground state.", "A real form can lie above another if it is made at high pressure or temperature. DFT can also misrank two forms, as r²SCAN puts rutile above anatase, and hcp Co above bcc.", "Another structure of this formula may hold other molecules, as an isomer does, and then isn't a form of the same compound.", "In a crystal of molecules, the gap in r²SCAN+rVV10 was typically 35 to 45% narrower than by G₀W₀ in our tests."], "caution": "Some of these results are doubtful; see the notes after them.", "structure": {"cell": {"a": 7.037, "b": 23.563, "c": 6.645, "beta": 115.11}, "sites": [["Zr", "4e", 0.1588, 0.0703, 0.0027], ["O", "4e", 0.1727, 0.5952, 0.7372], ["S", "4e", 0.3394, 0.6297, 0.9042], ["Cl", "4e", 0.0396, 0.5243, 0.2874], ["Cl", "4e", 0.1769, 0.1575, 0.1892], ["Cl", "4e", 0.2236, 0.6561, 0.1254], ["Cl", "4e", 0.2752, 0.1033, 0.7386], ["Cl", "4e", 0.3314, 0.7067, 0.753], ["Cl", "4e", 0.477, 0.0299, 0.256]], "relaxed_in": "r²SCAN+rVV10", "starting_structure": "a measured one from the Crystallography Open Database"}, "values": {"electron_frohlich_coupling": 6.26, "electron_polaron_binding_meV": null, "electron_polaron_mass_m_e": null, "hole_frohlich_coupling": null, "hole_polaron_binding_meV": null, "hole_polaron_mass_m_e": null, "mean_longitudinal_polar_phonon_meV": 35}, "ground_state": {"method": "r²SCAN+rVV10", "program": "dft", "energy_above_hull_meV_per_atom": 14, "magnetic_order": "none"}, "notes_on_the_results": {"notes": ["ε∞ is 2.95 and ε₀ is too large to be sure of, and 1/ε∞ − 1/ε₀, as a mean over directions, is 0.122. The longitudinal polar modes that screen most lie between 17 and 61 meV. One mean stands for them only roughly.", "Electrons, at a point near k = (0, 0, 0.07): the conductivity mass is 3.5, and α uses ⟨√m⟩² = 5.9, over 2 bands. Summed over the polar modes, α is 6.26, and with a mean phonon of 35 meV the length √(ħ/2mω) is 4.3 Å. The polaron is bound by 246 meV, and its mass is 140. With the band's anisotropy, the coupling is taken to add to the polaron's mass as α = 8.39 would in a round band. The bands' mixing, which is left out, would make the polaron heavier. By direction and band, the masses run from about 1.6 to 55 or more, so one mass stands for them only roughly. The polaron's binding and mass count as no value, since so strongly coupled a carrier may well trap itself and hop, which a large polaron's model doesn't describe.", "Holes, at Γ: their bands are flat in some direction, so they have no mass, and the model doesn't apply.", "The lowest vibration at Γ, at 9i cm⁻¹, is too near zero to tell whether the crystal would distort.", "The remaining notes are on the crystal's structure and ground state.", "The crystal's relaxation moved far from the starting structure.", "Its cell's b ends 9% longer than in the measured structure from which it began, which is beyond the usual error.", "The crystal lies 14 meV per atom above another structure of this formula, one from the Materials Project in space group P2_1/c too but with its atoms arranged differently."]}, "run_times": {"this_property": ["r²SCAN+rVV10 finite-difference Γ-point phonons with their ground state (36 atoms, 12 k-points): 7.8 min on 16 vCPUs (Intel Xeon).", "r²SCAN DFPT permittivity and Born charges with their ground state (36 atoms, 12 k-points, further k-points of its own for the field's response): 47 s on 16 vCPUs (Intel Xeon).", "r²SCAN+rVV10 single point with band energies, 5 runs (36 atoms, 12 k-points): from 8 s (bands at 1 k-point) to 74 s (bands at 197 k-points) on 16 vCPUs (Intel Xeon), summing to 3.1 min.", "Together these used 3.1 vCPU-hours."]}}